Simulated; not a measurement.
{"series": "Loss of vinyl from Ge(vinyl)Z3 as a radical, in the gas", "what_changes": "the ligand Z, which stays", "about": "These values are gathered from the members' own records, and the series may have further members that aren't given here. A pair of members is compared in the methods that have both. The methods disagree on it if two put it in opposite orders, each by more than any stated margin, and it's otherwise too close to tell if one is within that margin. Signs are counted likewise. A percentage is null where the mean size is within the margin. Agreement between methods doesn't show that they're right.", "quantities": [{"quantity": "the reaction's enthalpy at 298 K, in kJ/mol", "methods_and_checks": ["Single points, in Gaussian bases, on PBE0-D3(BJ) structures, with shared vibrational and spin–orbit terms. CCSD(T) is in a triple-zeta basis, with MP2's correction to quadruple zeta. A member may never have been made. The check that follows covers only the members that are marked as within it. On 36 measured main-group bond enthalpies (nearly all to H, halogens or alkyls, and none of them to Ga or In), ωB97M-V is off by a mean of 10 kJ/mol (3.1%), and passes the marks that were set beforehand."], "members": [{"member": "GeH3(vinyl) (Z = H)", "ωB97M-V": 354.3, "PBE0-D3(BJ)": 347.0, "r²SCAN-D4": 330.0, "ωB97M(2)": 363.5, "CCSD(T)": 358.7}, {"member": "GeMe3(vinyl) (Z = Me)", "ωB97M-V": 368.3, "PBE0-D3(BJ)": 358.1, "r²SCAN-D4": 341.5, "ωB97M(2)": 377.1, "CCSD(T)": 373.7}, {"member": "Ge(vinyl)4 (Z = vinyl, vinyl)", "ωB97M-V": 358.1, "PBE0-D3(BJ)": 339.9, "r²SCAN-D4": 316.7, "ωB97M(2)": 366.2, "CCSD(T)": 360.3}, {"member": "Ge(vinyl)Cl3 (Z = Cl)", "ωB97M-V": 351.7, "PBE0-D3(BJ)": 341.5, "r²SCAN-D4": 322.6, "ωB97M(2)": 364.7, "CCSD(T)": 362.9}], "agreement": {"margin": 4.0, "all methods": {"on_each_member's_sign": {"agree": 4, "disagree": 0}, "on_each_pair's_order": {"agree": 3, "disagree": 2, "too_close_to_tell": 1}}, "PBE0-D3(BJ) against ωB97M-V": {"on_each_member's_sign": {"agree": 4, "disagree": 0}, "on_each_pair's_order": {"agree": 3, "disagree": 0, "too_close_to_tell": 3}, "mean_difference": -11.5, "mean_absolute_difference_as_percent_of_the_mean_size": 3.2, "mean_absolute_difference_in_changes_between_members_as_percent_of_their_mean_size": 61.0}, "r²SCAN-D4 against ωB97M-V": {"on_each_member's_sign": {"agree": 4, "disagree": 0}, "on_each_pair's_order": {"agree": 3, "disagree": 1, "too_close_to_tell": 2}, "mean_difference": -30.4, "mean_absolute_difference_as_percent_of_the_mean_size": 8.5, "mean_absolute_difference_in_changes_between_members_as_percent_of_their_mean_size": 100.0}, "ωB97M(2) against ωB97M-V": {"on_each_member's_sign": {"agree": 4, "disagree": 0}, "on_each_pair's_order": {"agree": 3, "disagree": 0, "too_close_to_tell": 3}, "mean_difference": 9.77, "mean_absolute_difference_as_percent_of_the_mean_size": 2.7, "mean_absolute_difference_in_changes_between_members_as_percent_of_their_mean_size": 28.2}, "CCSD(T) against ωB97M-V": {"on_each_member's_sign": {"agree": 4, "disagree": 0}, "on_each_pair's_order": {"agree": 3, "disagree": 0, "too_close_to_tell": 3}, "mean_difference": 5.8, "mean_absolute_difference_as_percent_of_the_mean_size": 1.6, "mean_absolute_difference_in_changes_between_members_as_percent_of_their_mean_size": 52.2}}}, {"quantity": "the length of the bond that breaks, in Å", "methods_and_checks": ["Relaxed in PBE0-D3(BJ), in the DFT code. On 33 measured gas-phase bond lengths, PBE0-D3(BJ) is off by a mean of 0.009 Å (0.5%), and passes the marks that were set beforehand."], "members": [{"member": "GeH3(vinyl) (Z = H)", "PBE0-D3(BJ)": 1.931}, {"member": "GeMe3(vinyl) (Z = Me)", "PBE0-D3(BJ)": 1.942}, {"member": "Ge(vinyl)4 (Z = vinyl, vinyl)", "PBE0-D3(BJ)": 1.94}, {"member": "Ge(vinyl)Cl3 (Z = Cl)", "PBE0-D3(BJ)": 1.911}]}]}